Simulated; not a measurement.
{"formula": "InTaO3", "space_group": "C2/m", "property": "electric field gradients and quadrupole couplings", "method": {"name": "r²SCAN", "program": "dft", "known_error": "In our tests on 74 crystals, 83 quadrupole couplings of various elements lay typically 10% from the measured ones, and within 25% four times in five, though small ones can be far off."}, "notes": ["The gradients are for atoms at rest. Vzz is the tensor's principal value of largest size. A coupling is the size of eQVzz/h, for the isotope's tabulated quadrupole moment Q (Stone, IAEA, INDC(NDS)-0833, 2021). A site's number counts its element's sites in the structure's order.", "Spin–orbit coupling is left out, which can move the gradients at and beside In and Ta. In our tests it moved some heavy elements' by next to nothing, and Bi's in Bi₂Se₃ by over half.", "The remaining notes are on the crystal's structure and ground state.", "The gap of an oxide of Zn, Cd, In or tetravalent Sn in r²SCAN is often half the real one."], "caution": "Some of these results are doubtful; see the notes after them.", "structure": {"cell": {"a": 9.546, "b": 8.369, "c": 8.651, "beta": 100.04}, "sites": [["In", "4g", 0, 0.2197, 0], ["In", "4i", 0.2615, 0, 0.7546], ["Ta", "4h", 0, 0.2975, 0.5], ["Ta", "4i", 0.233, 0, 0.3145], ["O", "4i", 0.1251, 0, 0.1138], ["O", "4i", 0.3794, 0, 0.5508], ["O", "8j", 0.1167, 0.1584, 0.4103], ["O", "8j", 0.1321, 0.3294, 0.7022]], "relaxed_in": "r²SCAN", "starting_structure": "a calculated one from the Open Quantum Materials Database"}, "values": {"sites": {"In1": {"Vzz_1e21_V_per_m2": -17.3, "asymmetry": 0.81, "Vzz_axis": "along b", "isotope": "115In", "quadrupole_coupling_size_MHz": 323, "highest_NQR_line_MHz": 50.9}, "In2": {"Vzz_1e21_V_per_m2": -17.8, "asymmetry": 0.03, "Vzz_axis": "towards a neighbouring O", "isotope": "115In", "quadrupole_coupling_size_MHz": 332, "highest_NQR_line_MHz": 55.3}, "Ta1": {"Vzz_1e21_V_per_m2": 9.13, "asymmetry": 0.24, "isotope": "181Ta", "quadrupole_coupling_size_MHz": 700, "highest_NQR_line_MHz": 149}, "Ta2": {"Vzz_1e21_V_per_m2": 16.6, "asymmetry": 0.02, "isotope": "181Ta", "quadrupole_coupling_size_MHz": 1272, "highest_NQR_line_MHz": 272}, "O1": {"Vzz_1e21_V_per_m2": 2.83, "asymmetry": 0.46, "isotope": "17O", "quadrupole_coupling_size_MHz": 1.75, "highest_NQR_line_MHz": 0.506}, "O2": {"Vzz_1e21_V_per_m2": 1.53, "asymmetry": 0.08, "isotope": "17O", "quadrupole_coupling_size_MHz": 0.948, "highest_NQR_line_MHz": 0.284}, "O3": {"Vzz_1e21_V_per_m2": 2.14, "asymmetry": 0.63, "isotope": "17O", "quadrupole_coupling_size_MHz": 1.32, "highest_NQR_line_MHz": 0.372}, "O4": {"Vzz_1e21_V_per_m2": 0.89, "asymmetry": 0.98, "isotope": "17O", "quadrupole_coupling_size_MHz": 0.553, "highest_NQR_line_MHz": 0.147}}}, "ground_state": {"method": "r²SCAN", "program": "dft", "energy_above_hull_meV_per_atom": 79, "magnetic_order": "none"}, "notes_on_the_results": {"notes": ["By Löwdin's projections, In1's p orbital along the axis of Vzz holds 0.42 electrons, and the two across it 0.23 each on average; In2's p orbital along the axis of Vzz holds 0.35 electrons, and the two across it 0.24 each on average. These counts move charge from anions to cations, so they compare only between sites with like neighbours, and to about 0.03 electron. In our tests an imbalance of under 0.2 electron followed the gradient poorly.", "Where the asymmetry is near 1, Vzz's sign and axis say little."]}, "run_times": {"this_property": ["r²SCAN single point with electric field gradients (20 atoms, 128 k-points): 10 s on 16 vCPUs (AMD EPYC).", "r²SCAN single point (20 atoms, 128 k-points): 14 s on 16 vCPUs (AMD EPYC).", "Together these used 6.4 vCPU-minutes."]}}